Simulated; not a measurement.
{"formula": "NaI·2H2O", "space_group": "P-1", "property": "electric field gradients and quadrupole couplings", "method": {"name": "r²SCAN+rVV10", "program": "dft", "known_error": "In our tests on 74 crystals, 83 quadrupole couplings of various elements lay typically 10% from the measured ones, and within 25% four times in five, though small ones can be far off."}, "notes": ["The gradients are for atoms at rest. Vzz is the tensor's principal value of largest size. A coupling is the size of eQVzz/h, for the isotope's tabulated quadrupole moment Q (Stone, IAEA, INDC(NDS)-0833, 2021). A site's number counts its element's sites in the structure's order.", "Spin–orbit coupling is left out, which can move the gradients at and beside I. In our tests it moved some heavy elements' by next to nothing, and Bi's in Bi₂Se₃ by over half.", "Our tests had no ²H. Where water or a CH₃, NH₃ or NH₄ group turns, a measured coupling is an average, and can be far smaller.", "The remaining notes are on the crystal's structure and ground state.", "The gap in r²SCAN+rVV10 is typically 20 to 30% too narrow, by our tests.", "With spin–orbit coupling a gap in r²SCAN+rVV10 is usually too narrow, so it needn't be nearer the real one than the gap without."], "values": {"sites": {"Na": {"Vzz_1e21_V_per_m2": -0.81, "asymmetry": 0.23, "isotope": "23Na", "quadrupole_coupling_size_MHz": 2.04, "highest_NQR_line_MHz": 1.03}, "O1": {"Vzz_1e21_V_per_m2": -14.6, "asymmetry": 0.79, "isotope": "17O", "quadrupole_coupling_size_MHz": 9.04, "highest_NQR_line_MHz": 2.47}, "O2": {"Vzz_1e21_V_per_m2": -14.7, "asymmetry": 0.79, "isotope": "17O", "quadrupole_coupling_size_MHz": 9.07, "highest_NQR_line_MHz": 2.48}, "H1": {"Vzz_1e21_V_per_m2": 3.86, "asymmetry": 0.12, "isotope": "2H", "quadrupole_coupling_size_MHz": 0.267, "highest_NQR_line_MHz": 0.208}, "H2": {"Vzz_1e21_V_per_m2": 3.96, "asymmetry": 0.11, "isotope": "2H", "quadrupole_coupling_size_MHz": 0.274, "highest_NQR_line_MHz": 0.213}, "H3": {"Vzz_1e21_V_per_m2": 3.8, "asymmetry": 0.12, "isotope": "2H", "quadrupole_coupling_size_MHz": 0.263, "highest_NQR_line_MHz": 0.205}, "H4": {"Vzz_1e21_V_per_m2": 3.84, "asymmetry": 0.13, "isotope": "2H", "quadrupole_coupling_size_MHz": 0.265, "highest_NQR_line_MHz": 0.207}, "I": {"Vzz_1e21_V_per_m2": 4.06, "asymmetry": 0.63, "Vzz_axis": "at 27° to the line to its nearest atom, an H", "isotope": "127I", "quadrupole_coupling_size_MHz": 67.5, "highest_NQR_line_MHz": 19.0}}}, "structure": {"cell": {"a": 5.857, "b": 7.066, "c": 7.076, "alpha": 109.6, "beta": 98.53, "gamma": 114.44}, "sites": [["Na", "2i", 0.1815, 0.3588, 0.0176], ["O", "2i", 0.2172, 0.7195, 0.2126], ["O", "2i", 0.3802, 0.5133, 0.7894], ["H", "2i", 0.2049, 0.7603, 0.3552], ["H", "2i", 0.2862, 0.3893, 0.6453], ["H", "2i", 0.34, 0.6322, 0.7825], ["H", "2i", 0.3861, 0.8458, 0.2298], ["I", "2i", 0.1318, 0.8768, 0.7223]], "relaxed_in": "r²SCAN+rVV10", "starting_structure": "a measured one from the Crystallography Open Database"}, "ground_state": {"method": "r²SCAN+rVV10", "program": "dft", "energy_above_hull_meV_per_atom": 0, "magnetic_order": "none"}, "notes_on_the_results": {"notes": ["By Löwdin's projections, I's p orbital along the axis of Vzz holds 1.86 electrons, and the two across it 1.89 each on average. These counts move charge from anions to cations, so they compare only between sites with like neighbours, and to about 0.03 electron. In our tests an imbalance of under 0.2 electron followed the gradient poorly."]}, "run_times": {"this_property": ["r²SCAN+rVV10 single point with electric field gradients (16 atoms, 180 k-points): 8 s on 16 vCPUs (AMD EPYC).", "r²SCAN+rVV10 single point (16 atoms, 180 k-points): 13 s on 16 vCPUs (AMD EPYC).", "Together these used 5.6 vCPU-minutes."]}}